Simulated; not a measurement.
{"formula": "C10H14CoN8O2", "space_group": "P-1", "property": "Bader charges", "method": {"name": "r²SCAN+rVV10, with Bader's analysis of the density", "program": "our DFT code", "known_error": "In our tests on over 100 crystals, our DFT code's and VASP's mean charges of an element differed by 0.01 e in the median, and by about 0.3 e at most, in perchlorates, where our DFT code's match a calculation with all the electrons."}, "notes": ["Sites are numbered by element in the order of the structure's list, and are given only where an element's atoms differ by 0.05 e or more.", "A Bader charge is not an oxidation state: in a salt it's usually smaller, and in an alloy it also counts how the atoms share the space.", "Our own script averages the atoms' charges, and gives any maximum of the density on a bond between two like atoms of a non-metal or metalloid to those atoms.", "The remaining notes are on the crystal's structure and ground state.", "Without a U, the gap in r²SCAN+rVV10 of a compound with moments on an open d shell can be several times too narrow.", "r²SCAN+rVV10 can choose the wrong magnetic order, or give one to a crystal that really has none."], "structure": {"cell": {"a": 6.21, "b": 7.332, "c": 8.101, "alpha": 101.73, "beta": 105.94, "gamma": 100.51}, "sites": [["Co", "1a", 0, 0, 0], ["C", "2i", 0.1539, 0.8078, 0.5353], ["C", "2i", 0.2146, 0.6447, 0.9046], ["C", "2i", 0.2352, 0.3341, 0.8788], ["C", "2i", 0.4434, 0.1223, 0.288], ["C", "2i", 0.4333, 0.6867, 0.4036], ["O", "2i", 0.2357, 0.1231, 0.2607], ["N", "2i", 0.1723, 0.7903, 0.956], ["N", "2i", 0.2091, 0.1818, 0.9052], ["N", "2i", 0.273, 0.4942, 0.8361], ["N", "2i", 0.39, 0.7943, 0.5573], ["H", "2i", 0.0395, 0.6643, 0.5037], ["H", "2i", 0.096, 0.8719, 0.4259], ["H", "2i", 0.1454, 0.896, 0.6574], ["H", "2i", 0.3831, 0.3061, 0.5636], ["H", "2i", 0.335, 0.5361, 0.3651], ["H", "2i", 0.378, 0.7472, 0.291], ["H", "2i", 0.5019, 0.0489, 0.1829]], "relaxed_in": "r²SCAN+rVV10", "starting_structure": "a measured one from the Crystallography Open Database"}, "values": {"mean_charges_e": {"Co": 1.47, "C": 1.13, "O": -1.25, "N": -1.41, "H": 0.07}, "charges_of_unlike_sites_e": {"C1": 0.32, "C2": 1.77, "C3": 1.77, "C4": 1.49, "C5": 0.32, "N1": -1.42, "N2": -1.41, "N3": -1.52, "N4": -1.31, "H1": 0.03, "H2": 0.06, "H3": 0.1, "H4": 0.08, "H5": 0.05, "H6": 0.05, "H7": 0.12}, "mean_basin_volumes_Å3": {"Co": 8.9, "C": 8.0, "O": 15.6, "N": 16.2, "H": 6.1}}, "ground_state": {"method": "r²SCAN+rVV10", "program": "our DFT code", "energy_above_hull_meV_per_atom": 226, "magnetic_order": "antiferromagnetic"}, "notes_on_the_results": {"notes": ["The remaining notes are on the crystal's structure and ground state.", "Its volume ends 8% smaller and its cell's c ends 6% shorter than in the measured structure from which it began. The calculation leaves out thermal and zero-point expansion."]}, "run_times": {"this_property": ["Our DFT code, r²SCAN+rVV10 single point with Bader charges (70 atoms, 60 k-points, spin-polarised): 3.5 min on 16 vCPUs (AMD EPYC)."]}}